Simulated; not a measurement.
{"formula": "CaAgP", "space_group": "Pnma", "property": "lattice thermal conductivity", "of": {"temperature_K": 600}, "method": {"name": "the phonons' Boltzmann equation with three-phonon, four-phonon and isotope scattering, and wave-like tunnelling between branches, on forces from r²SCAN", "program": "The DFT code, phono3py 4.13 and FourPhonon 1.3, with our own scripts for the force constants", "known_error": "In our test of r²SCAN near 300 K on 7 crystals with such strongly damped phonons, it was typically a factor of 1.4 from the measured value, and mostly too low."}, "notes": ["The crystal is taken as perfectly ordered, and any mixing of its elements on one kind of site, as in a solid solution, would usually lower the conductivity, and greatly if their masses differ widely.", "The conductivity is a mean over directions, for the perfect lattice as it is at 0 K, whether or not that survives to this temperature.", "The force constants were fitted to the forces in 118 randomly displaced supercells, with Born charges found by perturbation theory with r²SCAN.", "The strongest bonds set the cubic forces' share, which says little of a loosely held atom.", "The carriers' medians are weighted by the heat that each mode carries, and that of the free path needn't be the product of the other two. These medians follow whichever modes still carry the heat, so more scattering can raise them.", "Branches are counted from the lowest at each wavevector.", "The phonons' mesh has 637 wavevectors, and a listed mode's share of the heat is that of all its equivalent wavevectors together. The modes nearest Γ also stand for the longer waves that the mesh misses, so their shares, and those of the lowest frequencies, depend on the mesh. The four-phonon rates are sampled at random, so the lifetime and share of a mode that is scattered mostly that way can be far off.", "Tunnelling between branches is in the conductivity, and is left out of the shares of the heat and of the medians.", "Wavevectors q are in the reciprocal axes of the conventional cell."], "caution": "Some of these results are doubtful; see the notes after them.", "structure": {"cell": {"a": 7.143, "b": 4.18, "c": 8.02}, "sites": [["Ca", "4c", 0.0313, 0.25, 0.1828], ["Ag", "4c", 0.141, 0.25, 0.5596], ["P", "4c", 0.2527, 0.25, 0.8759]], "relaxed_in": "r²SCAN", "starting_structure": "a calculated one from the Open Quantum Materials Database"}, "values": {"conductivity_W_per_m_K": 0.89, "conductivity_by_axis_W_per_m_K": {"a": 0.89, "b": 1.0, "c": 0.73}, "isotopically_pure_conductivity_W_per_m_K": 0.89, "conductivity_in_100_nm_grains_W_per_m_K": 0.78, "conductivity_by_axis_within_one_100_nm_grain_W_per_m_K": {"a": 0.81, "b": 0.89, "c": 0.64}, "frequency_below_which_heat_is_carried_in_100_nm_grains_cm-1": {"50%": 44, "90%": 209}, "percent_of_heat_by_the_lowest_three_branches_in_100_nm_grains": 65, "lattice_thermal_diffusivity_mm2_per_s": 0.43, "isochoric_heat_capacity_MJ_per_m3_K": 2.04, "heat_carriers": {"median_free_path_nm": 12, "median_speed_km_per_s": 2.3, "median_lifetime_ps": 5.2, "percent_of_heat_capacity_that_carries_half_the_heat": 0.61}, "frequency_below_which_heat_is_carried_cm-1": {"50%": 42, "90%": 202}, "percent_of_heat_by_frequency_cm-1": {"0 to 50": 61, "50 to 75": 11, "75 to 100": 2, "100 to 125": 0, "125 to 150": 4, "150 to 175": 4, "175 to 200": 6, "200 to 225": 4, "225 to 250": 3, "over 250": 4}, "percent_of_heat_by_branch": {"1": 22, "2": 24, "3": 24, "4": 1, "5": 1, "6": 0, "7 to 36": 27}, "modes_that_carry_the_most_heat": [{"branch": 3, "at": "q = (0, 1/13, 0)", "equivalent_wavevectors": 2, "frequency_cm-1": 31, "speed_km_per_s": 4.7, "lifetime_ps": 19, "percent_of_heat": 6.3}, {"branch": 3, "at": "q = (0, 1/13, 1/7)", "equivalent_wavevectors": 4, "frequency_cm-1": 43, "speed_km_per_s": 4.4, "lifetime_ps": 7.1, "percent_of_heat": 3.5}, {"branch": 3, "at": "q = (1/7, 0, 1/7)", "equivalent_wavevectors": 4, "frequency_cm-1": 41, "speed_km_per_s": 3.9, "lifetime_ps": 8.7, "percent_of_heat": 3.4}, {"branch": 3, "at": "q = (1/7, 0, 0)", "equivalent_wavevectors": 2, "frequency_cm-1": 32, "speed_km_per_s": 4.3, "lifetime_ps": 10, "percent_of_heat": 3.0}, {"branch": 3, "at": "q = (0, 0, 1/7)", "equivalent_wavevectors": 2, "frequency_cm-1": 29, "speed_km_per_s": 4.7, "lifetime_ps": 8.3, "percent_of_heat": 2.5}, {"branch": 1, "at": "q = (1/7, 1/13, 0)", "equivalent_wavevectors": 4, "frequency_cm-1": 25, "speed_km_per_s": 2.4, "lifetime_ps": 15, "percent_of_heat": 2.3}, {"branch": 1, "at": "q = (1/7, 1/13, 1/7)", "equivalent_wavevectors": 8, "frequency_cm-1": 29, "speed_km_per_s": 2.4, "lifetime_ps": 7.9, "percent_of_heat": 2.0}, {"branch": 3, "at": "q = (1/7, 1/13, 0)", "equivalent_wavevectors": 4, "frequency_cm-1": 43, "speed_km_per_s": 4.0, "lifetime_ps": 4.5, "percent_of_heat": 1.9}], "heat_capacity_weighted_anharmonic_linewidth_percent_of_frequency": 7.2, "that_linewidth_without_four_phonon_scattering_percent": 4.4, "cubic_forces_at_classical_thermal_displacements_percent_of_harmonic": 28, "four_phonon_percent_of_heat_carrying_phonons_scattering": 25, "tunnelling_percent_of_conductivity": 24}, "ground_state": {"method": "r²SCAN", "program": "dft", "energy_above_hull_meV_per_atom": 12, "magnetic_order": "none"}, "notes_on_the_results": {"notes": ["The conductivity would be 35% higher without four-phonon scattering, and unchanged in the relaxation-time approximation.", "Our own correction for the longest sound waves, which phono3py's mesh samples poorly, gives 12% of the conductivity.", "The grains' walls are taken to scatter every phonon. The conductivity in grains includes 0.21 W/(m K) of tunnelling, which was calculated again with the walls' scattering added to the modes' widths. The values by axis within one grain include tunnelling.", "Tunnelling isn't calculated again for the mean values without four-phonon scattering and with one isotope of each element, but is held at 0.21 W/(m K).", "By the fitted force constants, the lowest optical mode at Γ is 62 cm⁻¹, moving the atoms mostly along a, with 97% of its kinetic energy on Ag; and the lowest mode of the waves that double the cell, at q = (0, 0, 1/2), is 45 cm⁻¹, moving the atoms mostly along a, with 83% of its kinetic energy on Ag and 11% on Ca. A mode can be low because its atoms are heavy, so these shares needn't show which atom is held most loosely.", "At 600 K its phonons are strongly damped. Heat then also shifts their frequencies, which is left out, and can change the value by a third or more.", "A separate calculation of its harmonic spectrum, by frozen waves, found no imaginary mode at its own wavevectors.", "The remaining notes are on the crystal's structure and ground state.", "The crystal lies 12 meV per atom above another structure of this formula, a measured one (COD 7209300) in space group P-62m.", "At its size, the gap in r²SCAN is typically 20 to 40% too narrow, by our tests, and can be under half the real one."]}, "run_times": {"this_property": ["Drawing of randomly displaced supercells: 1 s on 4 vCPUs (AMD EPYC).", "r²SCAN single point, 104 runs: from 6 s (60 atoms, 4 k-points) to 45 s (60 atoms, 18 k-points) on 16 vCPUs, summing to 29 min.", "r²SCAN single point, 18 runs (36 atoms): from 31 s to 42 s (both of those: 2×2×2 k-mesh) on 4 vCPUs (Intel Xeon), summing to 11 min.", "r²SCAN DFPT permittivity and Born charges with their ground state (12 atoms, 168 k-points, further k-points of its own for the field's response): 95 s on 16 vCPUs (Intel Xeon).", "phono3py and FourPhonon, phonon Boltzmann transport with three-phonon scattering and randomly sampled four-phonon processes, after a fit of force constants to given forces (12 atoms, 637 three-phonon q-points): 2.5 min on 16 vCPUs (AMD EPYC).", "Together these used 9.5 vCPU-hours."]}}